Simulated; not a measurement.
{"formula": "ZnO", "space_group": "P6_3mc", "property": "point defect", "of": {"defect": "In on Zn's site"}, "method": {"name": "HSE06 supercell at one k-point, with the atoms relaxed from where r²SCAN left them after a search in PBEsol, and corrected for its size, with r²SCAN's changes of energy in a larger supercell of 140 atoms", "program": "VASP 6.6.1, with our DFT code for the band gap and the permittivities, and pydefect 0.10.1 for the correction", "known_error": "Twenty donors' levels were 0.13 eV from measured ones on average, but the eight deeper than 0.1 eV were 0.3 off and the worst 1.2; those tests had no larger supercell and no relaxation in the hybrid."}, "notes": ["Charges from +1 to −1 were calculated, in a supercell of 72 atoms whose images lie 9.7 Å apart. There, at one mean-value k-point, away from Γ, VASP relaxed eight defect structures with PBEsol, and then, with r²SCAN, the best at each charge that the defect held. A relaxation stops, often at its first step in the second functional, once it is predicted to gain under 4 meV more in the first or 8 meV in the second, and that gain is counted. One that runs out of steps may have up to 50 meV left. The size correction (after Kumagai and Oba) uses a static permittivity of 8.8 to 9.7 by axis.", "A DX centre isn't ruled out, since the search has missed that deep state of charge −1 in other such donors. Only the nearest neighbours are listed, so longer bonds may be left out.", "The remaining notes are on the crystal's structure and ground state.", "The gap of an oxide of Zn, Cd, In or tetravalent Sn in r²SCAN is often half the real one."], "caution": "Some of these results are doubtful; see the notes after them.", "values": {"host_band_gap_eV": 2.53, "stable_charges": [1, 0], "further_charges_may_be_stable": true, "transition_levels": [{"charges": "+1/0", "above_valence_band_eV": 2.49, "below_conduction_band_eV": 0.03, "kind": "shallow donor"}]}, "measured": ["Measured on ZnO (P63mc): defect level below the conduction band 63 meV (for In, donor, dilute limit).", "Measured on ZnO (P63mc): defect level below the conduction band 63.2 meV (for In, donor, Zn site).", "Measured on ZnO (wurtzite, P63mc): defect level below the conduction band 63.2 meV (for In, donor, Zn site, liquid-helium temperature)."], "structure": {"cell": {"a": 3.235, "c": 5.212}, "sites": [["Zn", "2b", "1/3", "2/3", 0], ["O", "2b", "1/3", "2/3", 0.3795]], "relaxed_in": "r²SCAN", "starting_structure": "a measured one from the Crystallography Open Database"}, "ground_state": {"method": "r²SCAN", "program": "our DFT code", "energy_above_hull_meV_per_atom": 0, "magnetic_order": "none"}, "notes_on_the_results": {"notes": ["VASP then relaxed the perfect cell and two of the defect's structures in HSE06, on the same lattice. The perfect cell's atoms hardly moved. The valence-band top is the perfect cell's highest level, moved by r²SCAN's step from its k-point to the true top, and the gap of 2.5 eV is HSE06's by our DFT code.", "With r²SCAN, VASP also relaxed the states that are stable or nearly so in a larger supercell, of 140 atoms whose images lie 12.4 Å apart, and corrected them likewise. That changed their energies by −0.03 eV at +1. HSE06 wasn't run in that cell, and its energies at those charges are given the same changes.", "As the Fermi level rises through the gap, the defect's charge goes from +1 to 0. (+1/0) is shallow: no deeper state of its electron was found, and a hydrogen-like model with a calculated band mass of 0.2 free-electron masses binds it by roughly 0.034 eV. No negative state was found to be stable in the gap.", "Counting from the valence-band top, the study from r²SCAN's energies, in the same gap, has (+1/0) shallow, about 0.034 eV from the conduction-band bottom by a hydrogen-like model.", "At a charge of +1, it has 4 O at 2.04 Å, where Zn had 4 O at 1.97 Å.", "In HSE06 some of the charge is in a band at a charge of 0, so that state is left out.", "The defect's own relaxation in HSE06 gained 0.02 eV at +1.", "These further numbers aren't settled. A state at a charge of 0 isn't counted, since some of the charge is in a band. If it is counted, then by HSE06's own states, at +1 and 0, (+1/0) lies 0.38 eV inside the conduction band. The energy of so spread an electron depends on the cell. At its one k-point, the perfect crystal's lowest empty level lies 0.88 eV above the conduction-band bottom, and the electron gains up to 0.15 eV by exchange with itself.", "A shallow level's depth isn't the hybrid's own, since the model takes its mass and permittivity from the study in r²SCAN. HSE06 often makes so wide a gap too narrow, by a few tenths of an eV or, in the widest, by over 2 eV, so levels may lie further from one edge or both than is given, and one just inside the true gap may be missed."]}, "run_times": {"this_property": ["Our DFT code, r²SCAN single point (4 atoms, 245 k-points): 4 s on 4 vCPUs (Intel Xeon Platinum 8488C).", "Our DFT code, HSE06 single point with band energies (4 atoms, 405 k-points, bands at 1 k-point): 16 s on 16 vCPUs (AMD EPYC).", "Our DFT code, r²SCAN single point with band energies (4 atoms, 486 k-points, bands at 4 k-points): 6 s on 4 vCPUs (Intel Xeon Platinum 8488C).", "Our DFT code, r²SCAN DFPT Γ-point phonons, permittivity and Born charges with their ground state (4 atoms, 600 k-points, 600-point k-mesh for the density and further k-points of its own for the field's response): 44 s on 4 vCPUs (Intel Xeon).", "pydefect, finite-size charge corrections, 9 runs: 2 to 4 s each on 4 vCPUs, summing to 21 s.", "Its runs, timed or not, include those on the perfect crystal, and the semilocal search for the defect's structures."]}}